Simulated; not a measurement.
{"formula": "Mn3Sn", "space_group": "P6_3/mmc", "property": "relaxed structure and ground state", "method": {"name": "rev-vdW-DF2", "program": "VASP 6.6.1", "in_general": "The crystal is relaxed with density functional theory in VASP, a plane-wave PAW code, using rev-vdW-DF2, a nonlocal van der Waals functional, with spin. DFT starts from a learned potential's guess (PET-MAD or PET-OMat) where that lies near the starting structure, and from the starting structure too where the guess goes far. A few collinear magnetic orders are tried wherever a moment survives, and the relaxation keeps the starting symmetry unless such an order lowers it. All this is at 0 K, for perfectly ordered crystals, without zero-point energy, spin–orbit coupling or a Hubbard U. VASP gives the energies, forces and stresses, and our own optimiser moves the atoms and the cell, with the stress corrected for the finite cutoff.", "caveats": ["This functional's exchange is a GGA's, which makes a magnetic insulator's gap far too narrow, or closes it. In our test rev-vdW-DF2 gave NiCl₂ 1.0 eV, where HSE06 gave 4.2.", "Real crystals have a little extra Mn on the Sn sites. This is the ideal Mn₃Sn."]}, "notes": ["This functional's exchange is a GGA's, which makes a magnetic insulator's gap far too narrow, or closes it. In our test rev-vdW-DF2 gave NiCl₂ 1.0 eV, where HSE06 gave 4.2."], "caution": "Some of these results are doubtful; see the notes after them.", "structure": {"cell": {"a": 5.449, "c": 4.335}, "sites": [["Mn", "6h", 0.8459, 0.6918, 0.25], ["Sn", "2c", "1/3", "2/3", 0.25]], "relaxed_in": "rev-vdW-DF2", "starting_structure": "a measured one from the Crystallography Open Database", "before_relaxation": {"space_group": "P6_3/mmc", "cell": {"a": 5.67, "c": 4.53}, "sites": [["Mn", "6h", 0.833, 0.666, 0.25], ["Sn", "2c", "1/3", "2/3", 0.25]]}}, "values": {"volume_Å3_per_atom": 13.93, "density_g_per_cm3": 8.45, "formation_energy_eV_per_atom": 0.098, "band_gap_eV": 0.0, "magnetic_order": "antiferromagnetic", "net_spin_moment_μB_per_formula_unit": 0.0, "largest_atomic_spin_moment_μB": 2.41}, "measured": ["Measured at an unlisted temperature: a = 5.670 Å and c = 4.530 Å (Transactions of the Metallurgical Society of AIME 242, 1661, 1968; COD 1522909). The relaxed volume is 11.6% smaller. In the measured cell, the relaxed fractional coordinates put every atom within 0.13 Å of its measured place."], "notes_on_the_results": {"notes": ["Relaxed Mn₃Sn: space group P6_3/mmc, 8 atoms in the primitive cell, 13.93 Å³ per atom, 8.45 g/cm³", "Neighbours: Mn has 8 Mn (2 at 2.52, 4 at 2.61 and 2 at 2.93 Å) and 4 Sn (2 at 2.73 and 2 at 2.75 Å) [anticuboctahedron]. Sn has 12 Mn (6 at 2.73 and 6 at 2.75 Å) [anticuboctahedron]. The shortest Sn–Sn distance is 3.82 Å.", "DFT ends in this structure both from the starting structure and from a learned potential's guess.", "Formation energy: 0.098 eV per atom, from antiferromagnetic γ-Mn (space group I4/mmm, not its usual form) and grey Sn (space group Fd-3m).", "Magnetism: antiferromagnetic, with no net moment. Spins are parallel out to 2.52 Å, and opposed in all of the Mn–Mn pairs at 2.61 Å and in 2/3 at 2.93 Å. The moments within atomic spheres, whose radii are about 0.4 of each atom's shortest bond and so grow with it, are Mn ±2.41 and ±2.18 μB.", "This is the lowest state found from 20 collinear starts. On the structure relaxed from parallel spins, rougher runs with fewer k-points give the states these energies in meV per Mn, by the share of Mn–Mn pairs that are opposed: none at 2.45 Å, all at 2.56 Å and none at 2.96 Å, −37; this order (none at 2.45 Å, all at 2.56 Å and 2/3 at 2.96 Å), −31; none at 2.45 Å, half at 2.56 Å and none at 2.96 Å, −15.1; 1/3 at 2.45 Å, 1/3 at 2.56 Å and 1/3 at 2.96 Å, −11.1; parallel (1.7 μB on Mn), 0. With each relaxed and with the full k-points, this state lies 43 meV per Mn below parallel spins. The order that is lowest in the list ends 3.8 meV per Mn above this one. The list leaves out further states, from −7.7 up.", "This order shifts atoms by up to 0.03 Å, which is averaged out in the structure above.", "Band gap (rev-vdW-DF2): none, so it is a metal. The density of states at the Fermi level, averaged over about 0.1 eV, is 0.34 per eV per atom."]}, "run_times": {"this_calculation": ["VASP, rev-vdW-DF2 single point, 20 runs (8 atoms): from 43 s (288 k-points, light settings) to 6.2 min (576 k-points, spin-polarised) on 16 vCPUs, summing to 50 min.", "VASP, rev-vdW-DF2 single point, 10 runs (16 atoms, spin-polarised): from 3.5 min (144 k-points, light settings) to 12 min (288 k-points) on 32 vCPUs, summing to 68 min.", "The learned potential PET-OMat, finite-difference Hessian to precondition DFT's relaxation, 7 runs: from 8 s to 11 s (both of those: 8 atoms) on 4 vCPUs, summing to 66 s.", "VASP, rev-vdW-DF2 relaxation, 5 runs (8 atoms, spin-polarised): from 7.3 min (252 k-points, 5 steps) to 53 min (252 k-points, 14 steps) on 16 vCPUs, summing to 1.7 h.", "VASP, rev-vdW-DF2 relaxation, 2 runs (16 atoms, 108 k-points, spin-polarised): 28 min (6 steps) and 36 min (8 steps) on 32 vCPUs.", "VASP, rev-vdW-DF2 single point with band energies (16 atoms, 288 k-points, bands at 110 k-points, spin-polarised): 26 min on 32 vCPUs (AMD EPYC).", "Together these used 125 vCPU-hours."]}}